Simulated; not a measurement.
{"step": "Al(N(CH3)2)Cl2* → AlCl2* + N(CH3)2*", "face": "CoAl(110)", "about": "Part of a network of reactions for the thermal atomic layer deposition of CoAl on itself. The slab was cut from the crystal at rev-vdW-DF2's lattice (a = 2.839 Å), and is 6.2 Å thick, with its lowest 50% of atoms held and Al and Co outermost. It's the face that NiAl and RhAl have lowest in rev-vdW-DF2, and its surface energy is 5% above that of CoAl's own lowest, (210), at the middle of the film's range of chemical potentials. In rev-vdW-DF2's tests of this slab with Cl, CO and an adatom, a finer k-mesh than the energies' moved an energy of adsorption by up to 0.02 eV (0.8%), a wider cell (where the site was the same) by 0.006 eV (0.3%), and more held layers by 0.04 eV (1.9%), where the percentages are of those energies' mean size. The clean slab has no moment in rev-vdW-DF2, but r²SCAN+rVV10 has a magnetic state that is 41 meV an atom lower, which isn't used.", "method": "Plane-wave PAW DFT in our DFT code. rev-vdW-DF2 made the structures and vibrations, from starts that learned potentials proposed, and r²SCAN+rVV10, optB88-vdW and RPBE are single points on those structures. optB88-vdW is close kin to rev-vdW-DF2, so their agreement shows little, and RPBE has no dispersion, so it binds large fragments too weakly. A star marks what is adsorbed. Each fragment is alone in its cell on a clean face, where a film that grows is crowded and rough. Energies are electronic, with no zero-point energy unless they say so. The slab is Al32Co32, with its lowest 32 atoms held, in a cell of 0.91 nm² by 22.5 Å, with a dipole correction. Its k-mesh is 2×2 shifted for structures and 3×3 shifted for energies, which are extrapolated from a Gaussian smearing of 0.2 eV. Each energy had a search for lower electronic states. rev-vdW-DF2's also tested for a magnet, and the other methods have spin only where it found one. Wavenumbers are with the slab held still, so by the reduced mass the stretch of a bond to one of its atoms is too low, by up to about half where that atom is much the lighter. Reactants and products are each at their lowest found, and apart, from runs that aren't among those timed here. Free molecules and solids were relaxed in rev-vdW-DF2 too, in cells and meshes of their own, and each method has one cutoff for them and the slab. Atoms count as bonded within 1.22 times the sum of their covalent radii plus 0.1 Å, and hollows of different stacking aren't told apart.", "search": "The learned potential PET-MAD began 18 scans and 40 guesses with the bonds half made, and refined the lowest, which it also tried at 24 other places. Another learned potential climbed from 32 copies of the lowest tops. DFT tried 2 of the lowest paths, and a lower one may exist. Moves between sites and conformers are taken to be faster than the step. One calculator jumped between all these structures, which is the likely cause of any warning on its trajectory's energy.", "known_errors": ["Against 15 barriers of small molecules on Ru, Rh, Ir and NiAl, derived from measurements (three are those of functionals that match molecular beams, one of them RPBE), the mean absolute error was 0.41 eV (46% of the mean size) in rev-vdW-DF2, 0.50 (55%) in r²SCAN+rVV10, 0.35 (39%) in optB88-vdW and 0.16 (18%) in RPBE. On average rev-vdW-DF2 put the 7 from the gas 0.56 eV (77%) too low, the 5 splittings on the surface 0.29 eV (31%) too low and the 3 recombinations 0.28 eV (22%) too high. In rev-vdW-DF2, 29 differences between them of over 0.2 eV (0.87 on average) were 58% off, and 86% had the right sign. So rev-vdW-DF2 missed our pass mark (0.2 eV and 25%, with differences under 50% off and 85% right in sign). RPBE met it. Trends between faces are barely tested. No measured case had a halogen, a precursor or a large ligand, or was on Mo or a silicide.", "In all 26 whole reactions that were checked against tabulated enthalpies (of metal halides, carbonyls and RuO₄), all four methods put the way from the gaseous precursor to the film too far uphill, by a mean 1.6 to 1.9 eV a molecule (47% to 57% of the mean size). Their spread doesn't show this error, and how it's shared among the steps is unknown.", "A random 162 steps were searched again on PET-MAD alone, about three times as hard and from another seed. In rev-vdW-DF2 its top was over 0.1 eV lower (about 14% of a typical barrier) in 24, and that much higher in 11. Only 10 of the lower ones were converged saddles that lead to the products, and those were at most 0.5 eV lower.", "As a test of the program alone, VASP made r²SCAN+rVV10 single points on the same structures for 1099 steps of smaller fragments without spin. Its barriers differed from our DFT code's by a mean 0.004 eV (0.6% of their mean size), and by at most 0.03."], "outcome": "The top is a saddle that was converged on DFT's forces, with a negative curvature along its mode. DFT relaxations from its two sides gave the structures before and after it. Those could stop at 0.05 eV/Å, so either may be a shelf and no true minimum.", "top_above_the_reactants_eV": {"rev-vdW-DF2": 0.5, "r²SCAN+rVV10": 0.35, "optB88-vdW": 0.57, "RPBE": 0.64, "range": "0.29 eV, 56% of their mean size (0.22 eV without RPBE)"}, "top_above_the_free_molecule_eV": {"rev-vdW-DF2": -1.82, "r²SCAN+rVV10": -2.18, "optB88-vdW": -1.77, "RPBE": -0.3, "range": "1.88 eV, 124% of their mean size (0.41 eV without RPBE)", "signs": "agree"}, "reaction_energy_eV": {"rev-vdW-DF2": 0.25, "r²SCAN+rVV10": 0.08, "optB88-vdW": 0.35, "RPBE": 0.28, "range": "0.27 eV, 112% of their mean size (0.27 eV without RPBE)", "signs": "agree"}, "rates": {"about": "By transition-state theory, at kT/h over the highest in free energy of the top and the two sides, with no tunnelling, diffusion or count of equivalent paths. Where two fragments meet, a constant is per site, and is to be multiplied by both coverages. The adsorbate's atoms vibrate harmonically on a rigid slab, with imaginary modes and those under 50 cm⁻¹ raised to that, which understates the entropy of what is loosely bound.", "°C": [200, 300, 400], "forward": {"rev-vdW-DF2_zero_point_change_to_the_top_eV": -0.05, "rev-vdW-DF2_prefactor_over_the_top_at_300_°C_per_s": "3.4e+12", "log10_rate_constant_per_s": {"rev-vdW-DF2": [7.7, 8.5, 9.1], "r²SCAN+rVV10": [9.3, 9.9, 10.3], "optB88-vdW": [6.9, 7.9, 8.6], "RPBE": [6.2, 7.3, 8.1], "range": [3.1, 2.6, 2.2], "range_without_RPBE": [2.4, 2.0, 1.7]}}, "backward": {"rev-vdW-DF2_zero_point_change_to_the_top_eV": 0.0, "rev-vdW-DF2_prefactor_over_the_top_at_300_°C_per_s": "1.7e+12", "log10_rate_constant_per_s": {"rev-vdW-DF2": [9.5, 10.0, 10.4], "r²SCAN+rVV10": [9.3, 9.8, 10.2], "optB88-vdW": [9.8, 10.2, 10.5], "RPBE": [8.3, 9.0, 9.5], "range": [1.5, 1.2, 1.0], "range_without_RPBE": [0.5, 0.4, 0.3]}}, "from_the_gas": {"about": "Of an ideal gas that is trapped at every collision, and then either leaves or takes this step, on 15 sites a nm².", "collisions_per_site_and_s_at_10_Pa": [6800.0, 6200.0, 5700.0], "log10_chance_per_collision": {"rev-vdW-DF2": [0.0, 0.0, 0.0], "r²SCAN+rVV10": [0.0, 0.0, 0.0], "optB88-vdW": [0.0, 0.0, 0.0], "RPBE": [-2.8, -3.2, -3.5], "range": [2.8, 3.2, 3.5], "range_without_RPBE": [0.0, 0.0, 0.0]}}}, "in_rev-vdW-DF2": {"apart": {"Al(N(CH3)2)Cl2*": "Al to 2 Al and 2 Co; N to 1 Al; Cl to 1 Co", "AlCl2*": "Al to 2 Al and 1 Co; Cl to 1 Co", "N(CH3)2*": "N to 1 Al and 1 Co; H to 1 Co"}, "along_the_path": {"before": {"eV_against_the_top_on_the_structures_mesh": -0.04, "parting_Al1–N6_Å": 2.08, "bonded": "Al to 2 Al and 1 Co; N to 1 Co; Cl to 1 Co"}, "top": {"eV_against_the_top_on_the_structures_mesh": 0.0, "parting_Al1–N6_Å": 2.32, "bonded": "Al to 1 Al and 1 Co; N to 1 Al and 1 Co; Cl to 1 Co"}, "after": {"eV_against_the_top_on_the_structures_mesh": -0.3, "parting_Al1–N6_Å": 3.4, "bonded": "Al to 2 Al and 1 Co; N to 1 Al and 1 Co; H to 1 Co; Cl to 1 Co"}}, "at_the_top": {"bonds_to_the_slab_Å": {"Al1–Co(s)": [2.31], "Al1–Al(s)": [2.65], "N6–Al(s)": [2.21], "N6–Co(s)": [2.28], "Cl12–Co(s)": [2.38]}, "own_bonds_Å": {"Al1–N6": 2.32, "C2–N6": 1.49, "N6–C7": 1.48, "Al1–Cl11": 2.14, "Al1–Cl12": 2.29}, "bader_charge_e": -0.15, "bader_charges_e": {"Al1": 2.07, "C2": 0.27, "N6": -1.29, "C7": 0.28, "Cl11": -0.81, "Cl12": -0.73}, "work_function_eV": {"clean": 5.0, "with_it": 4.98}, "d_band_centre_of_the_bonded_atoms_when_clean_eV": -0.72, "largest_move_of_a_slab_atom_Å": 0.15, "wavenumbers_cm-1": "75i 43 63 75 97 123 152 178 201 210 237 256 306 326 338 355 462 515 845 982 1052 1073 1106 1162 1365 1381 1400 1408 1422 1436 2720 2901 2912 2968 2970 2979", "structure_Å": "Al1 0.00 0.00 1.95; C2 -1.47 2.41 2.69; H3 -0.50 2.81 2.37; H4 -2.20 3.23 2.67; H5 -1.36 2.04 3.73; N6 -1.92 1.29 1.80; C7 -3.11 0.71 2.47; H8 -3.86 1.49 2.71; H9 -2.83 0.20 3.41; H10 -3.60 -0.05 1.83; Cl11 0.91 0.42 3.83; Cl12 -1.03 -2.02 2.31; Al(s) -1.63 0.26 -0.13; Co(s) 0.82 0.22 -0.20; Co(s) -2.51 2.45 -0.07; Co(s) -0.85 -2.10 -0.05"}}, "notes": ["No barrier was sought between the gas and its adsorbed state."], "run_times": ["a search for a fragment's poses with the learned potential PET-MAD (76 atoms): 536 s on 16 vCPUs (Intel Xeon).", "a search for a step's saddles with the learned potential PET-MAD (76 atoms): 721 s on 16 vCPUs (AMD EPYC).", "rev-vdW-DF2 search for a saddle and its ends in our DFT code, with the learned potential PET-MAD choosing the steps (76 atoms): 364 s on 16 vCPUs (Intel Xeon).", "rev-vdW-DF2 relaxation of a slab in our DFT code (64 atoms): 17 s on 16 vCPUs (AMD EPYC).", "rev-vdW-DF2 single point on a slab in our DFT code, with a search for lower electronic states, 3 runs (64 to 76 atoms): 11 to 412 s each on 16 vCPUs (AMD EPYC).", "r²SCAN+rVV10 single point on a slab in our DFT code, with a search for lower electronic states, 2 runs (64 to 76 atoms): 62 to 84 s each on 16 vCPUs (AMD EPYC).", "optB88-vdW single point on a slab in our DFT code, with a search for lower electronic states, 2 runs (64 to 76 atoms): 23 to 32 s each on 16 vCPUs (AMD EPYC).", "RPBE single point on a slab in our DFT code, with a search for lower electronic states, 2 runs (64 to 76 atoms): 15 to 20 s each on 16 vCPUs (AMD EPYC).", "searches for saddles and their ends with a learned potential, and not DFT (76 atoms): 21 s on one shared H100.", "rev-vdW-DF2 force constants of an adsorbate by finite differences in our DFT code, 2 runs (76 atoms): 295 to 311 s each on 16 vCPUs (AMD EPYC)."]}